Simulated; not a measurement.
{"formula": "Al2IrO6", "space_group": "P4_2/mnm", "property": "effective masses", "method": {"name": "HSE06 without spin–orbit coupling or phonons, as the bare bands' conductivity masses, averaged over each edge's carriers at 300 K", "program": "dft"}, "notes": ["The masses are averaged over any magnetic domains, with the moments held in their order, which a real crystal may have lost at 300 K.", "Holes at 300 K, from the DFT code's levels in HSE06, without spin–orbit coupling, which isn't set up here for magnets. The sums are on a k-mesh of 2,304 points, which is filled where there are carriers. HSE06's levels were found at 489 distinct points, and give a gap of 0.99 eV.", "Spin–orbit coupling on its heavy atoms can change the masses markedly.", "The remaining notes are on the crystal's structure and ground state.", "Without a U, r²SCAN can turn an insulating oxide or halide with moments into a metal.", "The magnetic orders were compared without spin–orbit coupling, which is strong on Ir, and can change which is lowest.", "r²SCAN can give a metal moments that are too large, or that the real one lacks, and can choose the wrong order."], "caution": "Some of these results are doubtful; see the notes after them.", "structure": {"cell": {"a": 4.398, "c": 8.812}, "sites": [["Al", "4e", 0, 0, 0.332], ["Ir", "2a", 0, 0, 0], ["O", "4f", 0.3031, 0.3031, 0], ["O", "8j", 0.301, 0.301, 0.3299]], "relaxed_in": "r²SCAN", "starting_structure": "a calculated one from the Alexandria database"}, "values": {"electron_mass_mₑ": 2.6, "electron_mass_in_the_lightest_direction_mₑ": 1.8, "electron_mass_in_the_heaviest_direction_mₑ": 3.4, "electron_density_of_states_mass_mₑ": 3.6, "effective_density_of_conduction_states_at_300_K_per_cm3": 1.7e+20, "hole_mass_mₑ": 1.8, "hole_density_of_states_mass_mₑ": 3.2, "effective_density_of_valence_states_at_300_K_per_cm3": 1.4e+20}, "ground_state": {"method": "r²SCAN", "program": "dft", "energy_above_hull_meV_per_atom": 41, "magnetic_order": "antiferromagnetic"}, "notes_on_the_results": {"notes": ["Electrons at 300 K, from the DFT code's levels in HSE06, without spin–orbit coupling, which isn't set up here for magnets. The sums are on a k-mesh of 1,600 points, which is filled where there are carriers. HSE06's levels were found at 362 distinct points, and give a gap of 0.99 eV.", "Over all their valleys, the conductivity mass is 3.44 mₑ in the ab plane and 1.75 along c, with a harmonic mean of 2.60. The density-of-states mass is 3.64 mₑ, and so the complexity factor is 1.7, which is that mass over the conductivity mass's harmonic mean in all three directions, both unrounded, to the power 3/2. Among the calculated states within 0.1 eV of the edge and the valleys within 0.2 eV, the next band of its spin lies at least 0.07 eV higher at the same wavevector.", "HSE06 can misplace one valley against another by 0.1 eV. The assured values, the least that are left with any one moved that far, though none beyond 0.2 eV is moved towards the edge, are 1.12 mₑ for the density-of-states mass and 0.9 for the complexity factor. With such a move either way, of the farther valleys too, or with none, the conductivity mass is estimated at 1.21 to 1.87 mₑ in whichever direction is then lightest, and 1.33 to 5.47 in the heaviest.", "The magnetic cell is twice as large as the crystal's primitive cell. That folds the bands, so the next band can be the same one, brought from another wavevector.", "Over all their valleys, the conductivity mass is 1.83 mₑ in the ab plane and 1.79 along c, with a harmonic mean of 1.82. The density-of-states mass is 3.18 mₑ, and so the complexity factor is 2.3, which is that mass over the conductivity mass's harmonic mean in all three directions, both unrounded, to the power 3/2. Among the calculated states within 0.1 eV of the edge and the valleys within 0.2 eV, the next band of its spin lies at least 0.09 eV lower at the same wavevector.", "HSE06 can misplace one valley against another by 0.1 eV. The assured values, the least that are left with any one moved that far, though none beyond 0.2 eV is moved towards the edge, are 1.76 mₑ for the density-of-states mass and 0.8 for the complexity factor. With such a move either way, of the farther valleys too, or with none, the conductivity mass is estimated at 1.47 to 1.80 mₑ in whichever direction is then lightest, and 1.83 to 3.38 in the heaviest.", "HSE06 can hold up moments and open a false gap in a compound of a 4d or 5d metal that is really a metal, as many ruthenates and molybdates are."], "on_the_method": {"known_error": "We have no test on magnets or on so narrow a gap, and in our tests on 15 crystals without moments and with gaps over 1 eV, HSE06's electron masses were typically 10% from the measured ones, while holes' are less sure."}}, "run_times": {"this_property": ["HSE06 single point with band energies, 117 runs (36 atoms, 54 k-points, spin-polarised): from 7.8 min (bands at 5 k-points) to 24 min (bands at 7 k-points) on 16 vCPUs, summing to 29 h.", "HSE06 single point with band energies (36 atoms, 54 k-points, bands at 8 k-points, spin-polarised): 5.3 min on 32 vCPUs (AMD EPYC).", "PBEsol+U single point, 6 runs (36 atoms, 8 k-points, spin-polarised): 11 to 15 s each on 4 vCPUs (AMD EPYC), summing to 77 s.", "PBEsol+U search for the lowest filling of the orbitals (36 atoms, 8 k-points, spin-polarised, light settings): 95 s on 4 vCPUs (AMD EPYC).", "Together these used 471 vCPU-hours."]}}